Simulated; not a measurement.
{"formula": "Ag2CdGeTe3Se", "space_group": "Cm", "property": "Seebeck coefficient against doping and temperature", "of": {"carriers": "holes"}, "method": {"name": "Boltzmann equation at a constant relaxation time, on HSE06's bands with spin–orbit coupling, as our own script fitted them to its levels and r²SCAN's", "program": "The DFT code and BoltzTraP2 26.3.1", "known_error": "In our tests on five undoped semimetals at 300 K, it had the wrong sign in two, and missed the measured coefficients by 8 to 79 μV/K, while it gave another, Fe₂VAl, a false gap of about 1 eV. In later tests with the DFT code on ScAs and WSi₂, whose bands overlap by over 1 eV, it had the right signs, and missed their small coefficients by up to 7 μV/K. In our tests on 16 doped crystals with gaps under 1 eV in r²SCAN, it missed 66 measured coefficients by 20 μV/K in the median, and nine in ten by under 70."}, "notes": ["BoltzTraP2 interpolated the bands from 351 k-points that symmetry leaves distinct, and misses further points near the edges by about 2 meV.", "The undoped values hang on the gap, and the coefficient above all on the assumption that electrons and holes have the same relaxation time. At 300 and 600 K they hold only for a perfect crystal, since a real one's defects can outnumber so few carriers. At 300 K the coefficient can be tens of μV/K off, since the sums count no state over 18 kT from the Fermi level.", "Each mass is that of one parabolic band with as many holes and the same conductivity or Seebeck coefficient. Those are of the holes alone, and count the undoped crystal's own among them.", "The values without an axis are for grains of all orientations side by side. In so low a symmetry the axes are the conductivity's principal ones, which are found anew at each doping and temperature.", "While one sign of carrier conducts, the coefficient depends on how the relaxation time changes with energy, and not on its length. The second set of values has scattering in proportion to the density of states, which in doped crystals missed measurements by more, nearly always falling short, and sometimes had the wrong sign.", "Doping only moves the Fermi level in the static crystal's bands, which is crude at 10²¹ per cm³. Phonon drag and polarons are left out, and whether the crystal can be so doped or so heated isn't calculated.", "The remaining notes are on the crystal's structure and ground state.", "The ground state's two gaps alone don't show whether spin–orbit coupling has inverted the bands.", "r²SCAN+rVV10 puts Cu's and Ag's filled d levels too high, so such a compound's gap is typically 0.6 to 1.1 eV too narrow, and can close.", "With spin–orbit coupling a gap in r²SCAN+rVV10 is usually too narrow, unless the bands are inverted, so it needn't be nearer the real one than the gap without."], "structure": {"cell": {"a": 8.714, "b": 8.848, "c": 7.561, "beta": 124.39}, "sites": [["Ag", "4b", 0, 0.2339, 0], ["Cd", "2a", 0.5094, 0, 0.4776], ["Ge", "2a", 0.0196, 0, 0.4802], ["Te", "2a", 0.6554, 0, 0.2217], ["Te", "4b", 0.1229, 0.234, 0.7317], ["Se", "2a", 0.1312, 0, 0.2537]], "relaxed_in": "r²SCAN+rVV10", "starting_structure": "a calculated one from the Open Quantum Materials Database"}, "values": {"net_doping_per_cm3": [1e+18, 1e+19, 1e+20, 1e+21], "seebeck_coefficient_microvolt_per_K": {"300 K": [367, 198, 84, 54], "600 K": [496, 326, 172, 92], "900 K": [26, 394, 245, 119]}, "seebeck_coefficient_with_scattering_by_density_of_states_microvolt_per_K": {"300 K": [265, 97, 27, 9], "600 K": [256, 203, 65, 23], "900 K": [-285, 112, 112, 37]}, "seebeck_coefficient_by_axis_microvolt_per_K": {"best conducting": {"300 K": [356, 186, 74, 63], "600 K": [489, 310, 161, 100], "900 K": [150, 394, 240, 124]}, "second": {"300 K": [399, 228, 94, 41], "600 K": [513, 348, 179, 75], "900 K": [-25, 394, 242, 104]}, "third": {"300 K": [378, 209, 104, 47], "600 K": [499, 353, 197, 90], "900 K": [-136, 396, 267, 127]}}, "conductivity_over_relaxation_time_1e18_per_ohm_m_s": {"300 K": [0.081, 0.71, 5.3, 37], "600 K": [0.059, 0.56, 4.7, 35], "900 K": [0.15, 0.47, 4.2, 33]}, "conductivity_over_relaxation_time_by_axis_1e18_per_ohm_m_s": {"best conducting": {"300 K": [0.16, 1.4, 9.1, 59], "600 K": [0.11, 1.0, 7.9, 58], "900 K": [0.2, 0.8, 7.0, 55]}, "second": {"300 K": [0.047, 0.45, 4.4, 28], "600 K": [0.043, 0.42, 3.9, 27], "900 K": [0.13, 0.38, 3.5, 25]}, "third": {"300 K": [0.031, 0.28, 2.4, 22], "600 K": [0.027, 0.25, 2.4, 21], "900 K": [0.11, 0.25, 2.3, 20]}}, "undoped_seebeck_coefficient_microvolt_per_K": {"300 K": -431, "600 K": -258, "900 K": -180}, "undoped_seebeck_coefficient_with_scattering_by_density_of_states_microvolt_per_K": {"300 K": -803, "600 K": -423, "900 K": -282}, "undoped_seebeck_coefficient_by_axis_microvolt_per_K": {"best conducting": {"300 K": -132, "600 K": -112, "900 K": -78}, "second": {"300 K": -609, "600 K": -317, "900 K": -210}, "third": {"300 K": -714, "600 K": -396, "900 K": -285}}, "undoped_conductivity_over_relaxation_time_1e18_per_ohm_m_s": {"300 K": 4.7e-05, "600 K": 0.018, "900 K": 0.17}, "undoped_conductivity_over_relaxation_time_by_axis_1e18_per_ohm_m_s": {"best conducting": {"300 K": 6e-05, "600 K": 0.021, "900 K": 0.21}, "second": {"300 K": 4.1e-05, "600 K": 0.016, "900 K": 0.16}, "third": {"300 K": 3.8e-05, "600 K": 0.015, "900 K": 0.15}}, "undoped_carriers_of_each_sign_per_cm3": {"300 K": 140000000000000.0, "600 K": 6.7e+16, "900 K": 8.9e+17}, "fermi_level_below_the_valence_band_top_eV": {"300 K": [-0.04, 0.03, 0.14, 0.37], "600 K": [-0.16, -0.04, 0.11, 0.35], "900 K": [-0.29, -0.14, 0.05, 0.32]}, "conductivity_mass_in_electron_masses": {"300 K": [0.35, 0.39, 0.53, 0.77], "600 K": [0.49, 0.5, 0.59, 0.8], "900 K": [0.61, 0.61, 0.67, 0.85]}, "seebeck_mass_in_electron_masses": {"300 K": [0.37, 0.44, 0.63, 1.8], "600 K": [0.6, 0.63, 0.81, 1.6], "900 K": [0.86, 0.88, 1.0, 1.5]}, "highest_power_factor_over_relaxation_time_1e10_W_per_m_K2_s": {"300 K": 11, "600 K": 30, "900 K": 48}, "doping_at_that_power_factor_per_cm3": {"300 K": 1e+21, "600 K": 1e+21, "900 K": 9e+20}, "seebeck_coefficient_at_that_power_factor_microvolt_per_K": {"300 K": 54, "600 K": 92, "900 K": 126}, "with_a_coefficient_of_at_least_100_microvolt_per_K": {"highest_power_factor_over_relaxation_time_1e10_W_per_m_K2_s": {"300 K": 3.8, "600 K": 29}, "doping_at_that_power_factor_per_cm3": {"300 K": 6e+19, "600 K": 8e+20}, "seebeck_coefficient_at_that_power_factor_microvolt_per_K": {"300 K": 103, "600 K": 101}}, "gap_of_these_bands_eV": 0.5}, "ground_state": {"method": "r²SCAN+rVV10", "program": "dft", "energy_above_hull_meV_per_atom": 27, "magnetic_order": "none"}, "notes_on_the_results": {"notes": ["The bands are r²SCAN's, corrected by a fit to HSE06's own levels at 50 k-points. Near the edges the fit misses a point that is left out of it by about 9 meV, on average.", "The bands have a gap of 0.50 eV, against a gap of 0.14 eV in r²SCAN with spin–orbit coupling. HSE06 was made self-consistent on a thin k-mesh, which can widen a narrow gap by about 0.05 eV.", "Within 0.3 eV of their top, the valence bands have maxima at a point near k = (0, 0.06, 0) (one valley, with one spin) and at the zone-boundary point k = (1, 0, −0.5) (one valley, 0.25 eV lower). Here k is in the reciprocal axes of the conventional cell. Near the valence band's top the fit misses one of HSE06's own levels by 28 meV, so a valley there may be only the fit's, and the holes' masses and coefficients may be well off. Valleys with a barrier of under 15 meV between them count as one. Where the coupling parts the spins, a valley that is named for a point may lie beside it.", "The undoped crystal's own electrons and holes change the coefficient by 10 μV/K or more up to 10¹⁸ per cm³ at 600 K and up to 10¹⁹ at 900 K, and the second set's often at heavier doping and lower temperature too. Those values hang on the gap, and on giving electrons and holes the same relaxation time.", "The highest power factor is sought among the dopings of 10¹⁷ to 10²¹ per cm³ that give the coefficient the carriers' own sign, and leave the Fermi level within 0.5 eV of the gap. At 300 and 600 K it is still rising at one of those limits. At 300 and 600 K its coefficient is under 100 μV/K in size, so the carriers' own conduction of heat would leave a poor thermoelectric."]}, "run_times": {"this_property": ["r²SCAN single point, 2 runs (8 atoms): 9 s (36 k-points) and 26 s (180 k-points) on 4 vCPUs (AMD EPYC).", "r²SCAN single point with band energies (8 atoms, 100 k-points, bands at 147 k-points): 17 s on 16 vCPUs (AMD EPYC).", "r²SCAN single point with band energies, 2 runs (8 atoms, 100 k-points): 19 s (bands at 13 k-points) and 22 s (bands at 30 k-points) on 4 vCPUs (AMD EPYC).", "r²SCAN+SOC single point with band energies, 7 runs (8 atoms, 75 k-points): from 25 s (bands at 8 k-points) to 69 s (bands at 91 k-points) on 16 vCPUs (AMD EPYC), summing to 5.9 min.", "Gaussian-process model of a hybrid's correction to the bands, 4 runs: 1 to 3 s each on 4 vCPUs, summing to 8 s.", "HSE06+SOC single point with band energies, 3 runs (8 atoms, 16 k-points, light settings): from 4.5 min to 4.7 min (both of those: bands at 12 k-points) on 16 vCPUs (AMD EPYC), summing to 14 min.", "BoltzTraP2, band interpolation and Boltzmann transport (8 atoms, 8 bands, 351 irreducible k-points): 12 s on 4 vCPUs (AMD EPYC).", "BoltzTraP2, band interpolation and search for valleys (8 atoms, 8 bands, 351 irreducible k-points): 11 s on 4 vCPUs (AMD EPYC).", "Together these used 5.4 vCPU-hours."]}}